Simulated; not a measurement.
{"formula": "FrZnNiF6", "space_group": "Imma", "property": "effective masses", "method": {"name": "r²SCAN+U without spin–orbit coupling or phonons, as the bare bands' conductivity masses, averaged over each edge's carriers at 300 K", "program": "The DFT code and BoltzTraP2 26.3.1"}, "notes": ["A carrier's mass is the harmonic mean over directions.", "The distance to the next band is the least at one k-point, among the states within 0.1 eV of the edge.", "The moments are held in their order, which a real crystal may have lost at 300 K. Another order, even of nearly the same energy, can halve or double a heavy mass.", "Values are capped at 50 mₑ. A heavier mass is only rough, and the interpolation's noise can make it far too light.", "These masses can depend strongly on the U, and with the same U two codes differed by a quarter in one of our tests. Real carriers in such a crystal may hop as small polarons, which are left out.", "The remaining notes are on the crystal's structure and ground state.", "Nearly all the compounds of Fr from which the hull is built are copies of like elements' compounds, so a missing competing phase is likelier than usual.", "In our tests on five chlorides and bromides, the gap in r²SCAN with a U was up to 1.5 eV too narrow. We have tested no fluoride, whose gap may be several eV too narrow.", "r²SCAN+U can choose the wrong magnetic order, or give one to a crystal that really has none."], "caution": "Some of these results are doubtful; see the notes after them.", "structure": {"cell": {"a": 7.151, "b": 7.479, "c": 10.137}, "sites": [["Fr", "4e", 0, 0.25, 0.6287], ["Zn", "4c", 0.25, 0.25, 0.25], ["Ni", "4a", 0, 0, 0], ["F", "4e", 0, 0.25, 0.3252], ["F", "4e", 0, 0.25, 0.9358], ["F", "16j", 0.1821, 0.0505, 0.1207]], "relaxed_in": "r²SCAN+U (U = 2.4 eV on Ni)", "starting_structure": "a guess, made by putting other elements into another crystal's structure, with its cell estimated from like compounds, by learned potentials and a fit to DFT's volumes"}, "values": {"electron_mass_mₑ": 7.0, "electron_masses_by_direction_mₑ": {"along c": 3.3, "along a": 8.3, "along b": "over 50"}, "electron_density_of_states_mass_mₑ": 10, "effective_density_of_conduction_states_at_300_K_per_cm3": 8.1e+20, "distance_to_the_next_conduction_band_of_its_spin_eV": 0.0, "hole_mass_mₑ": 5.4, "hole_masses_by_direction_mₑ": {"along a": 4.3, "along b": 5.1, "along c": 7.7}, "hole_density_of_states_mass_mₑ": 6.4, "effective_density_of_valence_states_at_300_K_per_cm3": 4e+20, "distance_to_the_next_valence_band_of_its_spin_eV": 0.0}, "ground_state": {"method": "r²SCAN+U", "program": "dft", "energy_above_hull_meV_per_atom": 1, "magnetic_order": "antiferromagnetic"}, "notes_on_the_results": {"notes": ["Electrons: 3.27 mₑ along c, 8.29 along a and 310 along b, with a harmonic mean of 6.99. Their density-of-states mass, with all bands and valleys, is 10.2 mₑ. At the edge's own wavevector, the next band of its spin lies 0.30 eV higher. Among the states within 0.1 eV of the edge, that vertical distance falls to zero.", "The gap of these bands, 1.11 eV, is well under HSE06's, 2.94, but HSE06 can overstate the gaps of such compounds, so either may be the nearer.", "The magnetic cell is twice as large as the crystal's primitive cell. That folds the bands, so the next band can be the same one, brought from another wavevector."], "on_the_method": {"known_error": "We have no test on magnets or on bands as narrow as its electrons' and holes', whose masses depend strongly on the functional and the U, and whose real carriers often hop as small polarons."}}, "run_times": {"this_property": ["r²SCAN+U single point with band energies, 9 runs (36 atoms, 72 k-points, spin-polarised): from 85 s (bands at 2 k-points) to 5.9 min (bands at 158 k-points) on 16 vCPUs (Intel Xeon), summing to 38 min.", "BoltzTraP2, band interpolation and Boltzmann transport (36 atoms, 12 bands, 367 irreducible k-points): 6 s on 4 vCPUs (AMD EPYC).", "Together these used 10 vCPU-hours."]}}